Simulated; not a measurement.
{"title": "Selective deposition: MoO₂Cl₂ [dichlorodioxomolybdenum] on a layer of the inhibitor benzaldehyde on bare Mo(110)", "layer": {"each_molecule_binds_by": "benzaldehyde → C₇H₅O* + ½ H₂", "molecules_in_the_full_cell": 3, "molecules_per_nm2": 2.0, "note": "The layer is taken as given here, whether or not it would form and last at a process's temperature."}, "notation": "A star marks what is bound to the surface, and an inhibitor's group is written as its formula in square brackets.", "series": [{"series": "Selective deposition: MoO₂Cl₂ [dichlorodioxomolybdenum] on a layer of benzaldehyde on each surface", "what_changes": "the surface"}, {"series": "Selective deposition: each precursor on a layer of benzaldehyde on bare Mo(110)", "what_changes": "the precursor"}, {"series": "Selective deposition: MoO₂Cl₂ [dichlorodioxomolybdenum] on a layer of each inhibitor on bare Mo(110)", "what_changes": "the inhibitor"}], "method": {"slab": "The slab was cut from the bulk crystal, with 4 atomic layers. The lowest 2 are held at the bulk's places. Its pattern was then repeated in a wider cell. Learned potentials proposed the layer's packing. For this record DFT relaxed all but the 44 held atoms of the slab's 127 (Mo₈₈C₂₁H₁₅O₃), in a periodic cell of 12.96 by 13.34 Å at 117° (1.54 nm²) that is 25 Å high. Those atoms and that height are the full layer's.", "dft": "Plane-wave PAW DFT, with a cutoff of 540 eV (around which the plane waves fade out), a 2×2 mesh of k-points shifted from Γ by 0.5 and 0.5 of a step, Gaussian smearing of 0.2 eV and a dipole correction. Each gas is one molecule in a box, at the same cutoff. Structures were converged on r²SCAN+rVV10's own forces, to 0.05 eV/Å, or at worst 0.1, unless a doubt says otherwise, by our optimiser, in which a learned potential only chooses the next point. Each energy is then a single point with a search for lower electronic states, magnetic ones included. The values in optB88-vdW and rev-vdW-DF2 are such single points on r²SCAN+rVV10's structures, and not those methods' own minima or saddles.", "search": "The structures were proposed by the potential PET-MAD (PET-MAD-S 1.6, learned from r²SCAN without spin), with D3(BJ) added. For binding, the whole precursor was dropped on the layer from up to 32 starts, and the lowest were briefly annealed with the layer. A reaction's own start counts as bound too, unless the potential's way in to it has a hump that would hinder it. A lower start behind such a hump is noted, or listed as a reaction if it binds by over 1.8 eV. Each search's energies count from the lowest, in DFT, of a few forms of the layer alone, among them any lower one that it had itself made. These reactions were searched, unless a note says otherwise: the sort that is fastest on the clean face and up to two others, at the roomiest places that the layer leaves, and the likeliest of a few sorts of attack on the inhibitor. For each, the precursor was lowered into the layer from up to 32 starts, held with its bonds half made, and annealed. The lowest structures were climbed to saddles, or scanned along those bonds. Where the top was low, the precursor was also drawn back out by stages, to look for a higher point on its way in. DFT then converged the best path's top and its products, but didn't follow the path between them. A saddle has a negative curvature in DFT along the reacting bonds, and may have soft unstable motions besides. Where none was reached, the top is a structure that springs held, without the springs' energy, which can lie above or below the true saddle. Where the way in has a top too, the values are for the one whose free energy at 500 K is estimated to be higher, and each rate takes whichever is higher by its own method and temperature. A second learned potential also annealed some of the best structures, and its structure is used where DFT found that clearly lower. A lower pose or path, or another reaction altogether, may exist.", "states": "All of these are r²SCAN+rVV10's, unless a key names another method. An atom's number is its place in the cell, and a bonded neighbour is any atom within about 1.3 times the sum of the covalent radii, which at a saddle can be a mere contact. Energies count from the surface before the step, with any arriving gas far away. The dipole is the whole cell's, and is positive where its positive end is on top. The room above a site is the mean distance to the inhibitors' nearest heavy atom from points 1.5, 3 and 4.5 Å above it, each counted up to 6 Å. Positions are those of the precursor and the atoms that hold it, with the vacuum along +z.", "rates": "Rates are by transition-state theory, from each named method's energies on r²SCAN+rVV10's structures, with a value for each temperature. The spread is the range of the methods' logarithms. rev-vdW-DF2 and optB88-vdW are close kin, so their agreement shows little. Gases are ideal, with their translation, rigid rotation, symmetry number and spin. Vibrations from the clean face are r²SCAN+rVV10's harmonic ones for the same sort of state without the inhibitor, so they leave out any entropy that crowding takes. Estimated vibrations come from a rule of ours, which turns a gas's rigid motions into soft vibrations and is fitted to calculated ones, so their prefactors are only typical ones. On 919 calculated states, most of them outside that fit, it misses the free energy's thermal part by 12% on average (about 13-fold in a rate at 280 °C), and by far more with bulky ligands, so it's shifted to match a like calculated state where there is one. Every site is taken to cover 0.2 nm², to match the calculated one, to ignore its neighbours and to trap each molecule that strikes it while it's empty. Desorption follows from that by detailed balance. “At once” marks a constant over kT/h, about 10¹³ s⁻¹, where this theory fails and no spread is given. A reaction's rate is how fast an unreacted site is converted for good, if that were its only reaction. A product can fall back until its by-product leaves, or until a further step uses it up, which is assumed to take a second. Only the time that a site spends unreacted is counted, so a rate can exceed that step's. A reaction with no barrier, whose product lies below the bound molecule, is taken straight from the gas, with no wait as that molecule, so its rate is an upper limit. The rate includes the wait for a molecule, so it can't exceed the collisions, and methods that all reach that limit may still differ on the barrier. Tunnelling, other conformers and a weakly bound molecule's free gliding are left out, so the spread isn't the whole error. These are single steps on an ideal face, and not rates of growth."}, "known_errors": ["This method's transition states missed our check against measurements: r²SCAN+rVV10 put 18 of 19, mostly of small molecules on silicon and metals, lower against the gas than experiments do, and was off by 0.38 eV on average (76% of their mean size, or 3.7 decades in a rate at 250 °C), and rev-vdW-DF2 by 0.30 eV (59%). A second check judged r²SCAN+rVV10's mean errors by pass marks that we fixed beforehand. Its measurements are mostly of small molecules, and its desorptions mostly of weakly bound ones, near 200 K. The 55 free-energy barriers to desorption from metals were 22% off, mostly too high, which passes, but is no better than guessing one value for all (rev-vdW-DF2 was 30% off, mostly too low, and misses). Without Au and Ag r²SCAN+rVV10's error is 32%, which would miss. The 31 on bare oxides and graphite were 18% off, which passes (rev-vdW-DF2 was 29% off, and misses). The 20 prefactors of desorption were 1.5 decades off, mostly too high, which only just passes, but is no better than guessing one value for all. The 16 free-energy barriers to a first reaction on metals were 26% off, mostly too low, which misses (rev-vdW-DF2 was 26% off, mostly too low, and misses). The 14 free-energy barriers to a layer's decomposition on metals were 51% off, mostly too high, which misses, and is no better than guessing one value for all (rev-vdW-DF2 was 50% off, and misses). The worst was four times too high, in a perfect layer that left its fragments no free site, and 3 more layers gave no value. The 10 chances that a precursor reacts at a collision were 4.2 decades off, too high in 8, which misses, and is no better than guessing one value for all (rev-vdW-DF2 was 4.0 decades off, too high in 8, and misses). About half of those references are our estimates from the dose that saturates a face, whereas the calculation is for its best site. The 12 chances that H₂ or CH₄ reacts at a collision with a metal were 1.6 decades off, too high in 12, which passes (rev-vdW-DF2 was 1.0 decades off, too high in 10, and passes). The 43 full layers' densities were 27% off, which misses. On metals the outcome was right for 42 of 43 molecules that react on heating, and 18 of 27 that leave whole, which misses. Another 5 of its slowest cases hadn't ended. No rate was checked for a precursor of Mo, Ru or Hf, on a native oxide, or for any precursor on a layer.", "The layer is one packing in a small periodic cell, on an ideal slab, and a missing molecule repeats in every cell. A real layer has a range of gaps, and boundaries and dirt, and can spread aside to make room. A co-reactant can also change it, as by hydrolysing a silane's remaining ligands. So these numbers don't say whether a real film grows. No barrier in a layer has been checked against a measurement.", "Forty cases on layers were searched again, from another seed and with twice the effort. In r²SCAN+rVV10, 76 bound states moved by 0.06 eV on average (5% of the binding), and three were lower by 0.2 to 0.9 eV. 126 reactions' tops moved by 0.15 eV (13% of their mean distance from the gas's level): 12 were lower by 0.2 to 1.3 eV, and 14 higher by 0.2 to 1.0. So the fastest rate at 250 °C moved over a hundredfold on 17 of 75 faces. Both searches share their potentials and their rules for sites, and can miss the same path.", "Outside the rates, energies are electronic ones, extrapolated to no smearing, with no zero-point, thermal or entropy terms and no spin–orbit coupling. They hold for this slab and coverage, and the slab's size wasn't varied for this case.", "These are calculated steps on ideal slabs, and no forecast of whether or where a film grows, even where the methods agree. A rule that we built on such steps called 22 of 50 published cases of selective deposition rightly (44%), where always saying “no selectivity” gets 25."], "on_the_full_layer": {"the_layer_alone": {"room_above_the_roomiest_site_Å": 3.0, "work_function_eV": 3.79, "dipole_e_Å": 0.89}, "binding": {"value": {"quantity": "adsorption energy of the whole precursor, which is negative where it binds", "eV": {"r²SCAN+rVV10": -2.73, "optB88-vdW": -2.2, "rev-vdW-DF2": -2.24}, "agreement": "The slab's 3 methods with dispersion agree on the sign, and span 0.53 eV, or 19% of r²SCAN+rVV10's value."}, "held_by": "bonding of its Mo to an inhibitor's C, bonding of its O to the face's Mo, bonding of its Mo to the face's Mo and bonding of its Cl to the face's Mo", "shortest_distances_Å": {"its Mo to the face's Mo": 2.86, "its O to the face's Mo": 2.05, "its Mo to an inhibitor's C": 2.08}, "height_of_its_Mo_above_the_undisturbed_layer's_highest_heavy_atom_Å": 0.4, "bader_charge_of_the_bound_molecule_e": -1.3}, "reactions": [{"sort": "scission of its Mo–Cl bond", "equation": "MoO₂Cl₂ → MoO₂Cl* + Cl*", "outcome": "The learned potential found no barrier to the change of bonds, and DFT didn't test that.", "doubts": ["Some of these results are doubtful; see the notes after them."], "values": [{"quantity": "reaction energy with all the products on the surface, from the layer and the gas apart", "eV": {"r²SCAN+rVV10": -1.5, "optB88-vdW": -1.36, "rev-vdW-DF2": -1.24}, "agreement": "The slab's 3 methods with dispersion agree on the sign, and span 0.26 eV, or 17% of r²SCAN+rVV10's value."}], "states": [{"state": "the products on the surface", "energy_eV": -1.5, "lengths_Å": {"Mo128–Cl131": 3.14, "Cl131–Mo68": 2.62}, "height_of_its_Mo_above_the_undisturbed_layer's_highest_heavy_atom_Å": 1.7, "bonded_neighbours_Å": {"Mo68": "C116 2.17, Cl131 2.62, 10 Mo at 2.72 to 3.21", "Mo128": "O130 1.69, O129 1.69, C103 2.09, Cl132 2.29", "Cl131": "Mo86 2.43, Mo68 2.62, Mo87 2.62"}, "bader_charges_e": {"Mo68": 0.43, "Mo128": 2.33, "Cl131": -0.63}, "work_function_eV": 4.59, "dipole_e_Å": 0.21}], "positions_Å": {"the products on the surface": "Mo68 4.27 11.32 12.75; Mo86 6.91 11.92 12.53; Mo87 6.52 9.09 12.75; C103 4.69 8.19 14.79; Mo128 4.63 9.08 16.68; O129 6.22 9.34 17.18; O130 3.96 7.86 17.63; Cl131 6.08 10.92 14.58; Cl132 3.28 10.93 16.92"}, "notes_on_the_results": {"doubts": ["The search moved inhibitors by up to 1.7 Å across the face, and the energies include that. No barrier to those moves was calculated, so the layer may block more than this shows."]}}], "not_searched": ["No further reaction was searched, since in the learned potential the precursor reacts freely with the face itself."], "rates": {"celsius": [250, 400, 550], "gas_pressure_Pa": 10, "log10_collisions_with_a_site_per_second": [4.2, 4.2, 4.1], "the_whole_molecule": {"vibrations": "estimated", "entropy_of_adsorption_J_per_mol_K_at_400_C_and_1_bar": -196, "desorption": {"log10_prefactor_per_second_at_400_C": 18.2, "arrhenius_activation_energy_eV_at_400_C": {"r²SCAN+rVV10": 2.62, "rev-vdW-DF2": 2.13, "optB88-vdW": 2.08}, "log10_rate_constant_per_second": {"r²SCAN+rVV10": [-7.1, -1.4, 2.1], "rev-vdW-DF2": [-2.3, 2.3, 5.1], "optB88-vdW": [-2.0, 2.6, 5.4], "spread": [5.1, 4.0, 3.3]}}, "log10_share_of_sites_taken_if_it_did_not_react": {"r²SCAN+rVV10": [0.0, 0.0, 0.0], "rev-vdW-DF2": [0.0, 0.0, -1.1], "optB88-vdW": [0.0, 0.0, -1.3], "spread": [0.0, 0.0, 1.3]}}, "reactions": [{"equation": "MoO₂Cl₂ → MoO₂Cl* + Cl*", "note": "No barrier was found on the path to its product. By r²SCAN+rVV10 at 250 °C its product mostly falls back, so its rate rests on the assumed further step, and would be higher if that is quicker.", "vibrations": "from the clean face and estimated", "log10_rate_of_first_reaching_its_product_per_site_per_second": {"r²SCAN+rVV10": [1.1, 3.7, 4.1], "rev-vdW-DF2": [3.4, 4.1, 4.1], "optB88-vdW": [4.1, 4.2, 4.1], "spread": [3.0, 0.5, 0.0]}, "log10_rate_per_site_per_second": {"r²SCAN+rVV10": [-11.9, -9.3, -7.6], "rev-vdW-DF2": [-9.6, -7.5, -7.2], "optB88-vdW": [-8.0, -6.3, -6.4], "spread": [3.9, 3.0, 1.2]}}]}}, "on_the_layer_with_one_molecule_missing": {"the_layer_alone": {"room_above_the_roomiest_site_Å": 4.3, "work_function_eV": 3.95, "dipole_e_Å": 0.77}, "binding": {"value": {"quantity": "adsorption energy of the whole precursor, which is negative where it binds", "eV": {"r²SCAN+rVV10": -4.97, "optB88-vdW": -4.43, "rev-vdW-DF2": -4.43}, "agreement": "The slab's 3 methods with dispersion agree on the sign, and span 0.54 eV, or 11% of r²SCAN+rVV10's value."}, "held_by": "bonding of its Mo to the face's Mo, bonding of its O to the face's Mo and bonding of its Cl to the face's Mo", "shortest_distances_Å": {"its O to the face's Mo": 2.12, "its Mo to the face's Mo": 2.64}, "height_of_its_Mo_above_the_undisturbed_layer's_highest_heavy_atom_Å": -0.2, "bader_charge_of_the_bound_molecule_e": -1.85}, "reactions": [{"sort": "scission of its Mo–Cl bond", "equation": "MoO₂Cl₂ → MoO₂Cl* + Cl*", "outcome": "No barrier to the change of bonds was calculated, since in the learned potential this path's top lay over 0.4 eV under the gas, and the precursor didn't stay whole at its start.", "doubts": ["Some of these results are doubtful; see the notes after them."], "values": [{"quantity": "reaction energy with all the products on the surface, from the layer and the gas apart", "eV": {"r²SCAN+rVV10": -5.22, "optB88-vdW": -4.58, "rev-vdW-DF2": -4.66}, "agreement": "The slab's 3 methods with dispersion agree on the sign, and span 0.64 eV, or 12% of r²SCAN+rVV10's value."}], "states": [{"state": "the products on the surface", "energy_eV": -5.22, "lengths_Å": {"Mo115–Cl118": 3.42, "Cl118–Mo70": 4.67}, "height_of_its_Mo_above_the_undisturbed_layer's_highest_heavy_atom_Å": -0.5, "bonded_neighbours_Å": {"Mo70": "O116 2.10, 11 Mo at 2.46 to 3.29", "Mo115": "O116 1.94, O117 2.09, Mo70 2.46, Mo69 2.60, Mo73 2.65, Mo74 3.21, Cl119 2.54", "Cl118": "Mo87 2.55, Mo69 2.56, Mo68 2.60"}, "bader_charges_e": {"Mo70": 0.29, "Mo115": 0.91, "Cl118": -0.63}, "work_function_eV": 3.82, "dipole_e_Å": 0.86}], "positions_Å": {"the products on the surface": "Mo67 6.03 6.49 12.68; Mo68 4.45 11.39 12.80; Mo69 3.79 8.71 12.67; Mo70 3.45 5.83 12.59; Mo72 1.58 10.80 12.69; Mo73 1.08 8.11 12.64; Mo74 0.78 5.41 12.70; Mo78 -1.52 7.51 12.56; Mo87 6.49 9.17 12.60; Mo115 2.74 7.20 14.50; O116 4.52 6.46 14.29; O117 2.17 9.15 14.02; Cl118 5.08 9.69 14.66; Cl119 0.23 6.96 14.88"}, "notes_on_the_results": {"doubts": ["Its product is a lower form that another search met, perhaps at another place, and no path to that form was searched."]}}, {"sort": "the reaction of a pose as DFT relaxed it", "equation": "MoO₂Cl₂ → its products* (Mo–Cl parted)", "outcome": "A pose that the learned potential had reached from the gas, with springs keeping the precursor whole, reacted as DFT relaxed it. No barrier before that pose was searched for.", "values": [{"quantity": "reaction energy with all the products on the surface, from the layer and the gas apart", "eV": {"r²SCAN+rVV10": -5.22, "optB88-vdW": -4.58, "rev-vdW-DF2": -4.66}, "agreement": "The slab's 3 methods with dispersion agree on the sign, and span 0.64 eV, or 12% of r²SCAN+rVV10's value."}], "states": [{"state": "the products on the surface", "energy_eV": -5.22, "height_of_its_Mo_above_the_undisturbed_layer's_highest_heavy_atom_Å": -0.5, "bonded_neighbours_Å": {"Mo115": "O116 1.94, O117 2.09, Mo70 2.46, Mo69 2.60, Mo73 2.65, Mo74 3.21, Cl119 2.54"}, "bader_charges_e": {"Mo115": 0.91}, "work_function_eV": 3.82, "dipole_e_Å": 0.86}]}], "not_searched": ["No further reaction was searched, since in the learned potential the precursor reacts freely with the face itself."], "note_on_the_rates": "The bound precursor hardly leaves at these temperatures, so its metal is taken up however slowly it then reacts.", "rates": {"celsius": [250, 400, 550], "gas_pressure_Pa": 10, "log10_collisions_with_a_site_per_second": [4.2, 4.2, 4.1], "the_whole_molecule": {"vibrations": "estimated", "entropy_of_adsorption_J_per_mol_K_at_400_C_and_1_bar": -196, "desorption": {"log10_prefactor_per_second_at_400_C": 18.2, "arrhenius_activation_energy_eV_at_400_C": {"r²SCAN+rVV10": 4.85, "rev-vdW-DF2": 4.32, "optB88-vdW": 4.32}, "log10_rate_constant_per_second": {"r²SCAN+rVV10": [-28.6, -18.2, -11.6], "rev-vdW-DF2": [-23.5, -14.2, -8.3], "optB88-vdW": [-23.5, -14.2, -8.3], "spread": [5.1, 4.0, 3.3]}}, "log10_share_of_sites_taken_if_it_did_not_react": {"r²SCAN+rVV10": [0.0, 0.0, 0.0], "rev-vdW-DF2": [0.0, 0.0, 0.0], "optB88-vdW": [0.0, 0.0, 0.0], "spread": [0.0, 0.0, 0.0]}}, "reactions": [{"equation": "MoO₂Cl₂ → MoO₂Cl* + Cl*", "note": "No barrier was found on the path to its product, so its rate is an upper limit.", "vibrations": "from the clean face and estimated", "log10_chance_that_a_colliding_molecule_reacts_before_it_leaves": {"r²SCAN+rVV10": [0.0, 0.0, 0.0], "rev-vdW-DF2": [0.0, 0.0, 0.0], "optB88-vdW": [0.0, 0.0, 0.0], "spread": [0.0, 0.0, 0.0]}, "log10_rate_per_site_per_second_if_it_were_the_only_reaction": {"r²SCAN+rVV10": [4.2, 4.2, 4.1], "rev-vdW-DF2": [4.2, 4.2, 4.1], "optB88-vdW": [4.2, 4.2, 4.1], "spread": [0.0, 0.0, 0.0]}}, {"equation": "MoO₂Cl₂ → its products* (Mo–Cl parted)", "note": "No barrier was found on the path to its product, so its rate is an upper limit.", "vibrations": "estimated", "log10_rate_per_site_per_second_if_it_were_the_only_reaction": {"r²SCAN+rVV10": [4.2, 4.2, 4.1], "rev-vdW-DF2": [4.2, 4.2, 4.1], "optB88-vdW": [4.2, 4.2, 4.1], "spread": [0.0, 0.0, 0.0]}}]}}, "run_times": ["annealing of the layer with the learned potential PET-MAD and D3(BJ), 2 runs (114 to 127 atoms): 204 to 247 s each on 16 vCPUs (AMD EPYC).", "search for the precursor's poses on the layer with the learned potential PET-MAD and D3(BJ), 2 runs (119 to 132 atoms): 489 to 551 s each on 16 vCPUs (AMD EPYC).", "search for the precursor's reaction in the layer with the learned potential PET-MAD and D3(BJ), 2 runs (119 to 132 atoms): 1,186 to 1,451 s each on 16 vCPUs (AMD EPYC).", "r²SCAN+rVV10 relaxation of a molecule in the DFT code, with the learned potential PET-MAD choosing the steps (5 atoms): 22 s on 8 vCPUs (AMD EPYC).", "r²SCAN+rVV10 single point of a molecule in the DFT code, with a search for lower electronic states (5 atoms): 33 s on 8 vCPUs (AMD EPYC).", "r²SCAN+rVV10 relaxation, with the learned potential PET-MAD choosing the steps, 11 runs (114 to 132 atoms): 47 to 603 s each on 16 vCPUs (AMD EPYC, Intel Xeon).", "anneals by molecular dynamics, and relaxations with a learned potential, and not DFT, 2 runs (119 to 132 atoms): 119 to 146 s each on one shared H100.", "r²SCAN+rVV10 single point, with a search for lower electronic states, 7 runs (114 to 132 atoms): 742 to 2,129 s each on 16 vCPUs (AMD EPYC, Intel Xeon).", "rev-vdW-DF2 single point, with a search for lower electronic states, 7 runs (114 to 132 atoms): 459 to 819 s each on 16 vCPUs (AMD EPYC, Intel Xeon).", "optB88-vdW single point, with a search for lower electronic states, 7 runs (114 to 132 atoms): 398 to 913 s each on 16 vCPUs (AMD EPYC, Intel Xeon).", "rev-vdW-DF2 single point of a molecule in the DFT code, with a search for lower electronic states (5 atoms): 16 s on 8 vCPUs (AMD EPYC).", "optB88-vdW single point of a molecule in the DFT code, with a search for lower electronic states (5 atoms): 15 s on 8 vCPUs (AMD EPYC)."]}